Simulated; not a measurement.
{"formula": "Zr3TiZn8", "space_group": "R3m", "property": "a calculation that gave no result", "of": {"calculation": "magnetocrystalline anisotropy", "settings": {"functional": "r2SCAN", "self-consistent": false}}, "method": {"name": "magnetocrystalline anisotropy, for the crystal as relaxed in r²SCAN", "program": "dft"}, "notes": ["The remaining notes are on the crystal's structure and ground state.", "r²SCAN can give a metal moments that are too large, or that the real one lacks, and can choose the wrong order."], "structure": {"cell": {"a": 5.154, "c": 25.272}, "sites": [["Zr", "3a", 0, 0, 0], ["Zr", "3a", 0, 0, 0.1264], ["Zr", "3a", 0, 0, 0.5036], ["Ti", "3a", 0, 0, 0.6267], ["Zn", "3a", 0, 0, 0.3142], ["Zn", "3a", 0, 0, 0.814], ["Zn", "9b", 0.167, 0.833, 0.3968], ["Zn", "9b", 0.1665, 0.8335, 0.8981]], "relaxed_in": "r²SCAN", "starting_structure": "a calculated one from the Materials Project"}, "ground_state": {"method": "r²SCAN", "program": "dft", "energy_above_hull_meV_per_atom": 2, "magnetic_order": "ferromagnetic"}, "notes_on_the_results": {"notes": ["The anisotropy is not settled, since the spins' response to spin–orbit coupling could not be solved."]}, "run_times": {"this_calculation": ["r²SCAN single point with force-theorem magnetic anisotropy, stopped by an error (12 atoms, 196 k-points, spin-polarised): 47 s on 16 vCPUs (AMD EPYC)."]}}